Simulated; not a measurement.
{"formula": "ZnBeSe2", "space_group": "I-42d", "property": "doping limits", "method": {"name": "r²SCAN supercells of the charged native defects, at one k-point, corrected for their size, and set against HSE06's band edges", "program": "VASP 6.6.1, with our DFT code for the band edges and the permittivity, and pydefect 0.10.1 for the correction", "known_error": "Where two crystals' limits differed by 0.75 eV or more, the one with the lower value had reached the higher measured carrier density in 26 of 26 p-type pairs, mostly against three oxides, and 36 of 47 n-type ones, and in wide gaps the limits can be too hopeful by 0.7 eV or more."}, "notes": ["The limits are from vacancies of Zn, Be and Se; interstitial Zn, Be and Se; the antisites Se on Zn, Se on Be, Zn on Se and Be on Se. Net charges are in brackets, with any spin. With its electrons paired, each is taken at its usual charges, or, if it has none, at growing charges of both signs, up to one that is too great for it, and beyond 4 only as far as its ions' full charges lead. Unpaired electrons are tried where one of those states has a level for them. A listed state needn't be the defect's stable one anywhere in the gap, and at a high charge may include carriers that the host traps beside it. The supercell has 48 atoms, and its images lie 10.1 Å apart. There, at one mean-value k-point, away from Γ, VASP relaxed 53 defect structures with PBEsol, and then, with r²SCAN, each defect's best at each charge that it held. A relaxation stops, often at its first step in the second functional, once it is predicted to gain under 4 meV more in the first or 8 meV in the second, and that gain is counted. One that runs out of steps may have up to 50 meV left. The size correction (after Kumagai and Oba) uses a static permittivity of 8.6 to 8.7 by axis.", "A limit is the Fermi level at which the first of these native defects costs nothing, and says nothing of whether a dopant dissolves or is shallow.", "The remaining notes are on the crystal's structure and ground state.", "The gap in r²SCAN is typically 20 to 30% too narrow, by our tests."], "structure": {"cell": {"a": 5.434, "c": 10.711}, "sites": [["Zn", "4a", 0, 0, 0], ["Be", "4b", 0, 0, 0.5], ["Se", "8d", 0.2815, 0.25, 0.125]], "relaxed_in": "r²SCAN", "starting_structure": "a calculated one, made by putting other elements into a structure from the Materials Project or the Crystallography Open Database and relaxing it with the learned potential PET-OMat"}, "values": {"host_band_gap_eV": 3.61, "p_type_limit_above_valence_band_eV": -0.52, "n_type_limit_below_conduction_band_eV": 0.85, "growth_for_these_limits": "the best for each doping"}, "ground_state": {"method": "r²SCAN", "program": "our DFT code", "energy_above_hull_meV_per_atom": 10, "magnetic_order": "none"}, "notes_on_the_results": {"notes": ["Aligned by the mean electrostatic potential, HSE06's valence-band top lies 0.34 eV below r²SCAN's, and its conduction-band bottom 0.11 eV above r²SCAN's, whose gap is 3.16 eV with the supercell's settings. The chemical potentials are bounded by the crystal's competing phases, calculated in our DFT code with r²SCAN at 0 K. Any lower form of its own formula is ignored. These energies put the crystal 10 meV per atom above its competing phases of other formulas, which is within the functional's error, so it is taken as level with them, which narrows the chemical potentials' range or fixes them.", "p-type limit: −0.52 eV, counted from the valence-band top into the gap, and so inside the band. Only with the Fermi level there would interstitial Be (2+) and Se on Zn (2+) cost nothing. This is with chemical potentials, counted from the elements at 0 K, of −1.66 eV for Zn, −1.83 eV for Be and −0.05 eV for Se, in equilibrium with solid BeSe from the Materials Project and solid ZnSe from the Materials Project.", "In that growth, with the Fermi level at the valence-band top, the formation energies, in the order in which the donors would pin it, are 1.04 eV for interstitial Be (2+), 1.04 eV for Se on Zn (2+), 1.20 eV for the Se vacancy (2+), 1.22 eV for Se on Be (2+), 1.36 eV for interstitial Zn (2+), 4.35 eV for Zn on Se (4+), 4.58 eV for Be on Se (4+), 1.30 eV for Se on Zn (+, spin 1/2), 4.01 eV for Zn on Se (3+, spin 1/2), 4.30 eV for Be on Se (3+, spin 1/2), 1.56 eV for Se on Be (+, spin 1/2), 3.39 eV for Zn on Se (2+), 4.54 eV for Be on Se (2+), 2.86 eV for the Se vacancy (+, spin 1/2), 3.50 eV for interstitial Zn (+, spin 1/2), 3.62 eV for interstitial Be (+, spin 1/2), 4.80 eV for Zn on Se (+, spin 1/2) and 6.07 eV for Be on Se (+, spin 1/2). Where a defect costs more at a greater charge, by these energies it never takes that charge with the Fermi level in the gap. Interstitial Be (2+) has 4 Se at 2.26 to 2.30 Å.", "n-type limit: 0.85 eV, counted from the conduction-band bottom into the gap. With the Fermi level there, the Zn vacancy (2−) costs nothing. This is with chemical potentials, counted from the elements at 0 K, of 0.00 eV for Zn, −0.18 eV for Be and −1.70 eV for Se, in equilibrium with elemental Zn, solid BeSe from the Materials Project and solid ZnSe from the Materials Project.", "In that growth, with the Fermi level at the conduction-band bottom, the formation energies, in the order in which the acceptors would pin it, are −1.70 eV for the Zn vacancy (2−), −1.66 eV for the Be vacancy (2−), 1.11 eV for the Se vacancy (3−, spin 1/2), 0.87 eV for the Se vacancy (2−), 1.84 eV for Zn on Se (3−, spin 1/2), 2.54 eV for Zn on Se (4−), 1.71 eV for Zn on Se (2−), 2.62 eV for Be on Se (3−, spin 1/2), 3.69 eV for Be on Se (4−), 1.08 eV for the Be vacancy (−, spin 1/2), 2.26 eV for Be on Se (2−), 1.14 eV for the Zn vacancy (−, spin 1/2), 1.68 eV for the Se vacancy (−, spin 1/2), 3.98 eV for interstitial Se (2−), 2.18 eV for Zn on Se (−, spin 1/2), 2.83 eV for Be on Se (−, spin 1/2) and 5.17 eV for interstitial Se (−, spin 1/2). Where a defect costs more at a greater charge, by these energies it never takes that charge with the Fermi level in the gap. Around the Zn vacancy (2−), its 4 nearest Se (at first 2.45 Å away) move about 0.1 Å inwards.", "HSE06 often falls short in a gap this wide. DD-RSH-CAM, a hybrid whose exact exchange follows the crystal's screening in r²SCAN, puts the band edges 4.0 eV apart, by our DFT code and without spin–orbit coupling. With its edges in place of HSE06's, the same defects would give a p-type limit of −0.27 eV and an n-type limit of 1.03 eV. In our tests on four oxides and nitrides, published n-type limits lay within about 0.2 eV of DD-RSH-CAM's, and three p-type ones between the two hybrids'.", "Se on Zn (4+), Se on Zn (3+), Se on Be (4+) and Se on Be (3+) are left out, since each doesn't hold that charge here, and takes electrons from the valence band or from distant atoms. Whether a defect holds a charge was tested only in PBEsol or r²SCAN, so a state that is left out might be held with the Fermi level between r²SCAN's band edge and HSE06's. The p-type limit lies beyond r²SCAN's own band edge, so such a state could pin the Fermi level sooner. A hole or an electron in a wide orbital that is made of a band's own states is taken to move with that band's edge from r²SCAN to HSE06. The formation energies above include that change, which is 0.34 eV for the Zn vacancy (−, spin 1/2) and 0.34 eV for the Be vacancy (−, spin 1/2)."]}, "run_times": {"this_property": ["Our DFT code, r²SCAN single point (8 atoms, 75 k-points): 7 s on 4 vCPUs (AMD EPYC).", "Our DFT code, HSE06 single point with band energies (8 atoms, 32 k-points, bands at 1 k-point): 26 s on 16 vCPUs (AMD EPYC).", "Our DFT code, r²SCAN single point with band energies (8 atoms, 147 k-points, bands at 4 k-points): 8 s on 4 vCPUs (AMD EPYC).", "Our DFT code, r²SCAN DFPT Γ-point phonons, permittivity and Born charges with their ground state (8 atoms, 75 k-points, further k-points of its own for the field's response): 17 s on 16 vCPUs (AMD EPYC).", "pydefect, finite-size charge corrections, 88 runs: 2 to 4 s each on 4 vCPUs, summing to 3.4 min.", "Our DFT code, r²SCAN DFPT permittivity and Born charges with their ground state (8 atoms, 75 k-points, further k-points of its own for the field's response): 22 s on 4 vCPUs (AMD EPYC).", "Our DFT code, RPA@r²SCAN dielectric matrix at one q-point with its ground state (8 atoms, 4 k-points, 660 empty bands, 150 eV screening cutoff): 8 s on 16 vCPUs (AMD EPYC).", "Our DFT code, DD-RSH-CAM single point (8 atoms, 32 k-points): 19 s on 16 vCPUs (AMD EPYC).", "Our DFT code, DD-RSH-CAM's screened stand-in single point with band energies (8 atoms, 32 k-points, bands at 1 k-point): 32 s on 16 vCPUs (AMD EPYC).", "Its runs, timed or not, include those on the perfect crystal, and any on an element, but not those behind its hull of competing phases."]}}